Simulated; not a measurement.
{"formula": "Dy2Cu12Ga5", "space_group": "R-3m", "property": "relaxed structure and formation energy", "method": {"name": "r²SCAN", "program": "our DFT code", "known_error": "On compounds of trivalent lanthanides with 4f in the core in our tests, it missed measured volumes by 1.5% and five formation enthalpies by 0.1 eV per atom on average. Its competing phases and elements may have used any of our builds. Put on one zero, their energies agreed within 0.13 meV per atom in nine of ten, but about one magnetic run in fifty ended in another state."}, "notes": ["A learned potential took the relaxation's first steps, and DFT finished it. No distortion of lower symmetry was looked for, except any that an order of spins or orbitals brings, so the crystal may be unstable against one.", "The hull is built from a list of measured and predicted phases of these elements, in the same method. Most of those were relaxed by a learned potential and then loosely by DFT, which in a few left the potential's cell as it was.", "The states at the Fermi level are averaged over about 0.1 eV.", "A label such as Cu1 counts that element's sites, in the structure's order.", "Our list of phases has no other structure of this formula, so none was compared.", "Dy is calculated as trivalent, with its 4f electrons held in the core, so their moment and levels are left out. Its PAW file is pslibrary's, regenerated with an added f projector that was set by agreement with VASP.", "Holding 4f in the core leaves false steps in formation energy from one lanthanide to the next. The energy above the hull mostly cancels these steps. A frozen 4f shell overstates the lanthanides' contraction."], "values": {"formation_energy_eV_per_atom": -0.238, "energy_above_hull_meV_per_atom": 53, "band_gap_eV": 0.0, "states_at_fermi_level_per_eV_per_atom": 0.41, "unenhanced_sommerfeld_coefficient_mJ_per_K2_per_mol_of_atoms": 0.96, "density_g_per_cm3": 8.87, "volume_Å3_per_atom": 14.15, "magnetic_order_without_4f_moments": "none", "dimensions_of_bonding": 3, "is_polar": false, "nearest_neighbours_Å": {"Ga–Ga": 2.44, "Cu–Cu": 2.47, "Cu–Ga": 2.48, "Dy–Cu": 3.02}, "neighbours": {"Dy": "15 Cu (9 at 3.02, 3 at 3.22 and 3 at 3.28 Å) and 4 Ga (1 at 3.12 and 3 at 3.35 Å)", "Cu1": "4 Ga (2 at 2.48 and 2 at 2.88 Å), 6 Cu (2 at 2.57, 2 at 2.60 and 2 at 2.62 Å) and 2 Dy at 3.02 Å", "Cu2": "6 Cu (2 at 2.47, 2 at 2.57 and 2 at 2.62 Å), 3 Ga (2 at 2.51 and 1 at 2.73 Å) and 3 Dy (1 at 3.02, 1 at 3.22 and 1 at 3.28 Å) [distorted icosahedron]", "Ga1": "4 Ga (1 at 2.44 and 3 at 2.63 Å), 9 Cu (3 at 2.73 and 6 at 2.88 Å) and 1 Dy at 3.12 Å", "Ga2": "8 Cu (4 at 2.48 and 4 at 2.51 Å), 2 Ga at 2.63 Å and 2 Dy at 3.35 Å [icosahedron]"}, "shortest_distances_of_other_pairs_Å": {"Dy–Dy": 3.87}, "lowest_mixture_of_other_formulas": [{"formula": "DyCu3Ga2", "space_group": "Cmmm", "share_of_atoms": 0.632, "formation_energy_eV_per_atom": -0.424, "structure_is_by_analogy": true}, {"formula": "Cu5Ga", "space_group": "P-62m", "share_of_atoms": 0.316, "formation_energy_eV_per_atom": -0.075, "structure_is_by_analogy": true}, {"formula": "Cu", "share_of_atoms": 0.053}], "energy_above_that_mixture_meV_per_atom": 53}, "structure": {"cell": {"a": 8.612, "c": 12.557}, "sites": [["Dy", "6c", 0, 0, 0.3458], ["Cu", "18f", 0.3023, 0, 0], ["Cu", "18h", 0.1639, 0.8361, 0.487], ["Ga", "6c", 0, 0, 0.0972], ["Ga", "9d", 0.5, 0, 0.5]], "relaxed_in": "r²SCAN", "before_relaxation": {"source": "a calculated one from the Materials Project", "space_group": "R-3m", "cell": {"a": 8.713, "c": 12.604}, "sites": [["Dy", "6c", 0, 0, 0.347], ["Cu", "18f", 0.3119, 0, 0], ["Cu", "18h", 0.1627, 0.8373, 0.4897], ["Ga", "6c", 0, 0, 0.0999], ["Ga", "9d", 0.5, 0, 0.5]]}}, "notes_on_the_results": {"notes": ["The formation energy is relative to hcp Dy (taken without spin, though weak 5d moments would lower that metal by about 20 meV per atom in r²SCAN with 4f frozen), fcc Cu and α-Ga.", "The relaxed crystal is itself among the listed phases, one from the Materials Project, and the Materials Project or the COD lists a sample in its space group.", "No lower state came from starting with parallel spins."]}, "run_times": {"relaxation_and_ground_state": ["The learned potential PET-OMat, first guess at the structure, which DFT may not use (19 atoms): 12 s on 4 vCPUs (AMD EPYC).", "Our DFT code, r²SCAN single point, 4 runs (19 atoms): from 16 s (112 k-points, light settings) to 49 s (400 k-points) on 4 vCPUs, summing to 2.0 min.", "Our DFT code, r²SCAN single point (19 atoms, 112 k-points, spin-polarised, light settings): 12 s on 16 vCPUs (AMD EPYC).", "Our DFT code, r²SCAN relaxation (19 atoms, 175 k-points, 6 steps): 16 s on 16 vCPUs (AMD EPYC).", "Our DFT code, r²SCAN relaxation (19 atoms, 400 k-points, 5 steps): 4 s on one H100 GPU.", "Our DFT code, r²SCAN single point with band energies (19 atoms, 175 k-points, bands at 98 k-points): 45 s on 4 vCPUs (AMD EPYC 9R45).", "Together these used 19 vCPU-minutes and 4 s of an H100."]}}